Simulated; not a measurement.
{"formula": "CaTiGe2O7", "space_group": "C2", "property": "infrared spectrum", "method": {"name": "r²SCAN, from the harmonic vibrations at Γ and the Born charges", "program": "dft", "known_error": "In our tests of r²SCAN on 200 measured infrared and Raman lines of 41 crystals, half of the frequencies were within 1.6% and nine in ten within 7%, soft ones worst, but no intensity was compared with a measurement."}, "notes": ["By symmetry, the optical modes are 14A + 16B, seen in both Raman and infrared spectra.", "Only a few kinds of bond are examined in naming a mode's motion, so it may also stretch others.", "The lines are at their harmonic, transverse frequencies. Stability away from Γ wasn't calculated. Intensities are areas, averaged over directions and for a mole of the formula as it's written. A relative one has the largest as 100. Brackets give the direction of the field that is absorbed. Only the main shares of the kinetic energy are given.", "The remaining notes are on the crystal's structure and ground state.", "In a wide-gap oxide of Ti, V, Nb, Ta, Mo or W, the gap in r²SCAN is typically 0 to 15% below the measured edge of absorption, by our tests."], "caution": "Some of these results are doubtful; see the notes after them.", "structure": {"cell": {"a": 6.869, "b": 8.44, "c": 4.776, "beta": 100.44}, "sites": [["Ca", "2a", 0, 0, 0], ["Ti", "2a", 0, 0.5968, 0], ["Ge", "4c", 0.2222, 0.2732, 0.4259], ["O", "2b", 0, 0.1869, 0.5], ["O", "4c", 0.1097, 0.7848, 0.2598], ["O", "4c", 0.1705, 0.4493, 0.2317], ["O", "4c", 0.2182, 0.6253, 0.8014]], "relaxed_in": "r²SCAN", "starting_structure": "a calculated one from the Alexandria database"}, "values": {"infrared_active_lines": 30, "strongest_line_cm-1": 718, "its_intensity_km_per_mol": 1957, "total_intensity_km_per_mol": 11595, "highest_polar_longitudinal_frequency_cm-1": 906, "lines": [{"frequency_cm-1": 31, "symmetry": "B (⊥ b)", "relative_intensity": 6, "raman_active": true, "kinetic_energy": "Ca 73%, O 19%"}, {"frequency_cm-1": 119, "symmetry": "B (⊥ b)", "relative_intensity": 5, "raman_active": true, "kinetic_energy": "O 61%, Ge 27%"}, {"frequency_cm-1": 137, "symmetry": "A (∥ b)", "relative_intensity": 1, "raman_active": true, "kinetic_energy": "O 78%, Ge 18%"}, {"frequency_cm-1": 165, "symmetry": "B (⊥ b)", "relative_intensity": 6, "raman_active": true, "kinetic_energy": "O 64%, Ge 27%"}, {"frequency_cm-1": 175, "symmetry": "A (∥ b)", "relative_intensity": 0, "raman_active": true, "kinetic_energy": "O 45%, Ge 32%, Ca 21%"}, {"frequency_cm-1": 205, "symmetry": "B (⊥ b)", "relative_intensity": 1, "raman_active": true, "kinetic_energy": "O 50%, Ca 31%"}, {"frequency_cm-1": 216, "symmetry": "B (⊥ b)", "relative_intensity": 31, "raman_active": true, "kinetic_energy": "O 53%, Ti 19%, Ge 16%"}, {"frequency_cm-1": 218, "symmetry": "A (∥ b)", "relative_intensity": 10, "raman_active": true, "kinetic_energy": "O 49%, Ge 35%"}, {"frequency_cm-1": 251, "symmetry": "B (⊥ b)", "relative_intensity": 41, "raman_active": true, "kinetic_energy": "O 75%, Ge 24%"}, {"frequency_cm-1": 280, "symmetry": "A (∥ b)", "relative_intensity": 2, "raman_active": true, "kinetic_energy": "O 36%, Ge 31%, Ca 31%"}, {"frequency_cm-1": 280, "symmetry": "B (⊥ b)", "relative_intensity": 32, "raman_active": true, "kinetic_energy": "O 49%, Ti 25%, Ge 19%"}, {"frequency_cm-1": 324, "symmetry": "A (∥ b)", "relative_intensity": 31, "raman_active": true, "kinetic_energy": "O 52%, Ti 40%"}, {"frequency_cm-1": 327, "symmetry": "A (∥ b)", "relative_intensity": 7, "raman_active": true, "kinetic_energy": "O 66%, Ge 30%"}, {"frequency_cm-1": 332, "symmetry": "B (⊥ b)", "relative_intensity": 19, "raman_active": true, "kinetic_energy": "O 79%"}, {"frequency_cm-1": 342, "symmetry": "A (∥ b)", "relative_intensity": 3, "raman_active": true, "kinetic_energy": "O 80%"}, {"frequency_cm-1": 352, "symmetry": "B (⊥ b)", "relative_intensity": 15, "raman_active": true, "kinetic_energy": "O 62%, Ti 19%, Ge 18%"}, {"frequency_cm-1": 405, "symmetry": "A (∥ b)", "relative_intensity": 0, "raman_active": true, "kinetic_energy": "O 45%, Ge 27%, Ti 21%"}, {"frequency_cm-1": 410, "symmetry": "A (∥ b)", "relative_intensity": 23, "raman_active": true, "kinetic_energy": "O 82%"}, {"frequency_cm-1": 413, "symmetry": "B (⊥ b)", "relative_intensity": 5, "raman_active": true, "kinetic_energy": "Ti 36%, O 28%, Ca 23%"}, {"frequency_cm-1": 439, "symmetry": "B (⊥ b)", "relative_intensity": 1, "raman_active": true, "kinetic_energy": "O 59%, Ti 20%"}, {"frequency_cm-1": 475, "symmetry": "A (∥ b)", "relative_intensity": 28, "raman_active": true, "kinetic_energy": "O 67%, Ge 33%"}, {"frequency_cm-1": 526, "symmetry": "B (⊥ b)", "relative_intensity": 62, "raman_active": true, "kinetic_energy": "O 74%, Ti 16%"}, {"frequency_cm-1": 555, "symmetry": "A (∥ b)", "relative_intensity": 1, "raman_active": true, "kinetic_energy": "O 96%"}, {"frequency_cm-1": 716, "symmetry": "A (∥ b)", "relative_intensity": 78, "raman_active": true, "kinetic_energy": "O 89%", "motion": "stretches Ge–O"}, {"frequency_cm-1": 718, "symmetry": "B (⊥ b)", "relative_intensity": 100, "raman_active": true, "kinetic_energy": "O 87%", "motion": "stretches Ge–O"}, {"frequency_cm-1": 737, "symmetry": "B (⊥ b)", "relative_intensity": 53, "raman_active": true, "kinetic_energy": "O 88%", "motion": "stretches Ge–O"}, {"frequency_cm-1": 773, "symmetry": "B (⊥ b)", "relative_intensity": 23, "raman_active": true, "kinetic_energy": "O 89%", "motion": "stretches Ge–O"}, {"frequency_cm-1": 805, "symmetry": "A (∥ b)", "relative_intensity": 0, "raman_active": true, "kinetic_energy": "O 86%", "motion": "stretches Ge–O"}, {"frequency_cm-1": 869, "symmetry": "B (⊥ b)", "relative_intensity": 3, "raman_active": true, "kinetic_energy": "O 97%", "motion": "stretches Ge–O"}, {"frequency_cm-1": 877, "symmetry": "A (∥ b)", "relative_intensity": 3, "raman_active": true, "kinetic_energy": "O 98%", "motion": "stretches Ge–O"}]}, "ground_state": {"method": "r²SCAN", "program": "dft", "energy_above_hull_meV_per_atom": 29, "magnetic_order": "none"}, "notes_on_the_results": {"notes": ["The Born charges, as means over directions and each element's atoms, are 2.49 for Ca, 5.46 for Ti, 3.87 for Ge and −2.24 for O. A line's dipole needn't follow from the mean Born charges, since their principal values run from 3.07 to 4.53 for Ge and from −4.45 to −1.21 for O.", "The polar mode at 31 cm⁻¹ is so soft that a small error in the forces would move it far.", "In this method a strain lowers the structure's energy, so it is mechanically unstable, and these values are for it undistorted."]}, "run_times": {"this_property": ["r²SCAN DFPT Γ-point phonons, permittivity and Born charges with their ground state (11 atoms, 75 k-points, further k-points of its own for the field's response): 24 s on 16 vCPUs (AMD EPYC)."]}}